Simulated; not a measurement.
{"formula": "K4Np3VTe8", "space_group": "R-3m", "property": "magnetic ground state among collinear orders", "method": {"name": "r²SCAN+rVV10", "program": "dft", "known_error": "On compounds of Ce, Yb and the actinides in our tests, it told rightly whether a magnet has a net moment or is an antiferromagnet in 29 of 41, and gave moments to 30 of 43 that have no magnetic order."}, "notes": ["The moments are spins alone, and a site's is that within a sphere whose radius is about 0.4 of its atom's shortest bond.", "A label such as Te1 counts that element's sites, in the structure's order.", "The values with spin–orbit coupling rest on a further run, with no atom moved and the spins started along c. All the others leave it out. A small change in an actinide's spin doesn't show that the coupling matters little.", "A partly filled 5f shell has several states in r²SCAN, and a calculation can end in one that is up to 0.1 eV per atom above the lowest, with another gap and another ranking of the magnetic orders. In our tests, r²SCAN's volumes for metals with moments on uranium, plutonium or americium ran from 6% too small to 15% too large.", "The moments on neptunium are the spins alone, without the orbital moment, which opposes the spin and is usually as large or larger. The real moments on neptunium, and their order, may be quite different, and in many such metals they vanish.", "The fillings of the 5f orbitals in these states weren't compared, so some of the difference between them may not be a coupling of the spins.", "Plain r²SCAN's moments in the antiferromagnetic metals that we tested were about right where the measured ones are large, but 1 to 2 μB too high where those are about 2 μB or less. Plain r²SCAN also gives moments, small or large, to many metals that have no magnetic order."], "caution": "Some of these results are doubtful; see the notes after them.", "structure": {"cell": {"a": 8.921, "c": 24.303}, "sites": [["K", "3a", 0, 0, 0], ["K", "9e", 0.5, 0, 0], ["Np", "9d", 0.5, 0, 0.5], ["V", "3b", 0, 0, 0.5], ["Te", "6c", 0, 0, 0.2392], ["Te", "18h", 0.1586, 0.8414, 0.5688]], "relaxed_in": "r²SCAN+rVV10", "starting_structure": "a calculated one from the Alexandria database"}, "values": {"magnetic_order": "antiferromagnetic", "kind_of_order_is_decided_in_this_method": false, "net_moment_μB_per_formula_unit": 0.0, "site_moments_μB": {"Np": [3.69, -3.69], "V": [2.64, -2.64], "Te1": [0.1, -0.1], "Te2": [0.05, -0.05]}, "with_spin_orbit": {"sizes_of_spin_moments_μB": {"Np": 3.51, "V": 2.65}}, "without_it_on_the_same_k_points": {"sizes_of_spin_moments_μB": {"Np": 3.69, "V": 2.65}}, "list_of_orders": [{"order": "the ground state's order (spins opposed in none of the Np–Np pairs at 4.43 Å, all of the Np–V pairs at 4.43 Å and all of the Np–Np pairs at 8.55 Å)", "energy_meV_per_magnetic_atom": -95}, {"order": "Np opposed to V (spins opposed in none of the Np–Np pairs at 4.43 Å, all of the Np–V pairs at 4.43 Å and none of the Np–Np pairs at 8.55 Å)", "energy_meV_per_magnetic_atom": -95}, {"order": "spins opposed in 2/3 of the Np–Np pairs at 4.43 Å, 2/3 of the Np–V pairs at 4.43 Å and 2/3 of the Np–Np pairs at 8.55 Å", "energy_meV_per_magnetic_atom": -78}, {"order": "parallel spins", "energy_meV_per_magnetic_atom": 0}]}, "ground_state": {"method": "r²SCAN+rVV10", "program": "dft", "energy_above_hull_meV_per_atom": 29}, "notes_on_the_results": {"notes": ["By their coarse meshes of k-points, the list's energies can be several meV off.", "The magnetic order is undecided, since the lowest states are too close to rank with confidence. One of them has a net moment of 8.2 μB per formula unit, and the values are for another. Spins are opposed in all of the Np–V pairs at 4.46 Å.", "This is the lowest state found from six collinear starts. The list's distances and energies, per Np or V atom, are from rougher runs with fewer k-points, on the structure relaxed from parallel spins. With the two compared states relaxed and with the full k-points, this state lies 101 meV per Np or V atom below parallel spins. The list leaves out further states, from −60 up.", "The ground state's Fermi level lies about 0.5 eV below a gap of about 0.7 eV, with 2 holes between them for every 32 atoms. DFT can miss strong correlation in the 5f bands of neptunium, so the real states at the Fermi level may be quite different."]}}